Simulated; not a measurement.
{"material": "amorphous SiO₂/largely crystalline HfO₂ with an oxide layer of 50% Rb and 50% Zr", "family": "dipole layers between amorphous silica and largely crystalline hafnia", "design": {"dopant": "Rb", "codopant": "Zr", "share": 50}, "added_cations_1e14_per_cm2": {"Rb": 3.63, "Zr": 3.63}, "method": "Learned potentials made this structure. NEP89 quenched the two films, and PET-MAD relaxed them, and then, with every mass set to 25 u, melted the middle of the stack at 5000 K, held it at 3200 K for 4.5 ps, cooled it to 1400 K in 9 ps and then to 100 K, and relaxed it. r²SCAN at 500 eV (PAW, Γ point, dipole correction) then relaxed it for up to 12 steps, towards 0.12 eV/Å. Atoms tagged 0 stayed where the potentials put them, and those tagged 2 moved as one body. The undoped stacks' and crystalline oxides' values were calculated beforehand in the DFT code, with the same PAW files. A threshold shift is the vacuum step of a blank, which is the same stack with a layer of HfO₂, less this stack's.", "check_against_measurements": "This method missed its check: for six elements, differences between mean shifts were 0.32 V off, where 0.25 was allowed and predicting no change gives 0.44. That supports a large change's direction, and not its size. The other quantities are unchecked. No measured shift was compared for Rb. No measured shift was compared for Zr.", "limits": "There is no silicon channel, gate metal or fixed charge, and the layer was put at the interface by hand. The potentials have no explicit long-range electrostatics. PET-MAD's energies favour large dipoles more than r²SCAN's do, so it probably exaggerates differences between layers. The slab's free faces can set its gap. The melt's height is fixed by an assumed volume for each oxide, which the added thickness mostly repeats.", "note": "This is one small glass. Its step scatters from glass to glass by 0.6 to 1.2 V, depending on the layer, so only the mean of many is a prediction. A state's shares are as the DFT code divides it among the atoms, and another division would give other shares.", "zero_of_the_shifts": "The blank only adds HfO₂ to HfO₂, which should shift nothing, yet its vacuum step lies 0.26 ± 0.05 V from that of the stack with no layer, for an unknown cause. So the zero of these shifts is unsure by about that much, and those from the blank were mostly more negative than the measured ones.", "threshold_shift_of_all_cells_V": {"mean": -1.13, "standard_error": 0.084, "cells": 127, "mean_from_the_stack_with_no_layer": -0.869}, "r2SCAN": {"vacuum_step_hafnia_less_silica_eV": 0.009, "slab_gap_eV": 4.131, "highest_filled_state_shares": {"O": 0.95, "Si": 0.01, "Hf": 0.03, "Zr": 0.01, "Rb": 0.0}, "lowest_empty_state_shares": {"O": 0.65, "Si": 0.17, "Hf": 0.05, "Zr": 0.08, "Rb": 0.05}, "threshold_shift_V": -1.374, "largest_force_left_eV_per_angstrom": 0.109, "dopants": {"Rb": {"effective_coordination_number": 6.71, "oxygen_bond_angstrom": 3.014, "share_of_its_oxygens_on_Si": 0.6, "share_of_its_oxygens_on_Hf": 0.48}, "Zr": {"effective_coordination_number": 4.88, "oxygen_bond_angstrom": 2.076, "share_of_its_oxygens_on_Si": 0.39, "share_of_its_oxygens_on_Hf": 0.72}}, "Si_O_Si_bridges": 43, "oxygens_on_one_Si": 10, "O_O_bonds": 0}, "structure_from_the_learned_potentials": {"cell_angstrom": [10.5, 10.5, 29.0], "elements": "O O O O O Si Si O Si Si Si Si O O O O O O Si O O O Si O Si Si O Si Si O O O O O O Si O O O O Si O O O O Si Si Si O O O Si Si Si O O O O O O O Si O O O Si O O Si Si O O Hf O O O Hf Hf O O O O Hf O O Hf O O Hf O Hf O O O Hf O O O O O Hf Hf O O O O O O O Hf O O O O O O O Hf Hf Hf Hf O O O O O Hf O O Hf Hf O O Hf Hf O O Hf Hf O Hf Hf O O O Zr O Rb Zr O O O O O O Zr Rb O Rb Rb Zr O", "tags": "000111011101001011000011101100111010001100010100101011000010011110001111122112112121112111222211122221122222211211121122211122222212112112111221111111111111111111", "positions_angstrom": [[0.65, 7.372, 8.47], [7.923, 1.244, 8.699], [8.606, 9.774, 5.686], [0.914, 1.286, 11.332], [4.953, 9.464, 11.778], [7.714, 6.941, 9.853], [7.054, 9.508, 6.128], [6.676, 7.814, 10.721], [7.934, 2.848, 9.034], [8.544, 7.624, 16.97], [3.577, 5.791, 7.061], [4.475, 0.225, 10.851], [9.646, 9.429, 7.993], [1.666, 3.479, 5.134], [9.059, 7.814, 9.993], [0.365, 2.667, 7.232], [10.445, 5.25, 11.257], [4.29, 7.07, 10.348], [6.63, 6.561, 6.864], [2.725, 1.775, 6.755], [2.504, 6.864, 6.462], [7.392, 6.573, 8.308], [1.39, 2.017, 12.832], [4.349, 4.35, 10.399], [7.265, 3.742, 13.341], [6.426, 0.661, 8.436], [5.538, 0.209, 9.66], [9.062, 4.504, 11.077], [10.016, 9.482, 6.425], [9.395, 3.806, 5.361], [9.124, 3.234, 10.046], [7.912, 5.509, 10.559], [4.572, 1.784, 11.298], [0.58, 0.2, 6.242], [6.488, 3.022, 9.794], [1.262, 1.297, 7.245], [8.175, 3.65, 7.674], [7.003, 2.709, 5.435], [8.615, 3.887, 12.47], [5.179, 7.21, 12.941], [0.353, 3.848, 6.085], [1.536, 0.612, 8.674], [5.041, 6.431, 7.152], [5.991, 3.555, 12.35], [3.737, 4.37, 6.315], [5.237, 7.836, 11.468], [5.783, 1.675, 5.744], [3.136, 2.977, 5.75], [6.962, 5.069, 14.189], [4.432, 2.27, 5.017], [2.964, 10.294, 10.562], [7.929, 3.869, 6.088], [3.448, 5.674, 10.075], [1.456, 0.241, 10.235], [6.676, 9.743, 7.701], [6.801, 7.912, 5.959], [5.627, 1.62, 7.378], [6.175, 0.134, 5.302], [5.003, 9.04, 15.472], [0.434, 5.36, 6.702], [0.163, 8.031, 6.009], [10.245, 8.504, 9.18], [0.505, 9.407, 10.307], [8.598, 8.948, 17.871], [0.037, 2.047, 13.751], [0.928, 6.899, 6.915], [2.892, 5.455, 8.492], [7.207, 5.324, 5.977], [5.331, 3.199, 10.937], [1.252, 5.128, 12.234], [1.678, 3.587, 12.432], [2.335, 5.812, 11.226], [7.289, 2.616, 18.715], [1.484, 0.11, 21.97], [10.229, 8.216, 23.98], [4.35, 7.429, 18.004], [4.64, 3.593, 20.035], [3.232, 1.527, 22.454], [4.213, 0.021, 17.696], [0.065, 2.785, 16.825], [6.733, 0.157, 23.925], [5.247, 2.392, 18.539], [10.23, 6.776, 22.457], [8.625, 1.112, 18.499], [3.372, 7.119, 15.608], [8.315, 10.102, 19.76], [4.98, 7.89, 22.167], [3.181, 6.753, 20.405], [1.537, 5.692, 19.636], [3.536, 9.448, 20.08], [4.981, 9.363, 23.555], [8.492, 5.362, 21.971], [3.231, 0.158, 23.926], [8.478, 7.888, 22.169], [9.377, 2.227, 15.371], [6.754, 1.31, 20.316], [3.636, 4.745, 18.858], [6.727, 8.216, 23.983], [4.98, 2.641, 22.163], [6.732, 5.406, 23.926], [4.981, 4.113, 23.554], [0.016, 2.454, 18.802], [8.283, 6.22, 17.849], [10.234, 5.407, 23.93], [3.231, 5.408, 23.928], [3.232, 8.218, 23.981], [8.492, 0.11, 21.971], [1.483, 5.36, 21.971], [10.233, 0.156, 23.928], [8.282, 5.57, 19.853], [10.07, 9.188, 20.064], [8.481, 2.639, 22.168], [10.168, 6.313, 20.229], [10.412, 1.252, 20.429], [8.945, 3.76, 19.208], [1.48, 7.888, 22.17], [7.407, 7.334, 15.816], [3.363, 8.929, 16.895], [3.229, 6.778, 22.456], [6.728, 6.777, 22.457], [1.481, 9.363, 23.556], [1.525, 6.071, 17.654], [9.467, 4.771, 15.47], [1.256, 3.79, 19.484], [4.986, 0.114, 21.97], [10.233, 2.966, 23.978], [8.481, 9.362, 23.556], [6.729, 2.967, 23.979], [1.484, 2.639, 22.166], [1.483, 4.112, 23.555], [4.846, 0.448, 19.539], [3.233, 2.966, 23.98], [6.688, 6.814, 20.337], [3.536, 5.606, 17.007], [6.73, 1.529, 22.455], [0.951, 0.653, 18.206], [6.292, 9.39, 19.6], [8.484, 4.112, 23.555], [4.87, 7.859, 19.853], [6.566, 4.205, 19.842], [1.318, 10.025, 19.869], [10.232, 1.525, 22.454], [4.982, 5.363, 21.969], [3.502, 1.818, 20.352], [10.052, 7.592, 16.261], [0.705, 5.693, 15.646], [5.442, 5.476, 16.286], [2.662, 1.965, 16.272], [5.391, 7.244, 14.978], [7.563, 3.166, 16.781], [1.044, 5.96, 13.605], [2.359, 4.588, 15.759], [9.526, 0.327, 15.756], [1.828, 9.628, 15.758], [2.595, 1.216, 13.432], [0.222, 9.641, 16.879], [5.204, 0.982, 14.356], [7.582, 2.415, 14.199], [2.22, 8.762, 13.209], [8.75, 0.564, 11.981], [7.514, 5.042, 16.131], [1.699, 8.785, 18.235]]}, "structure_after_r2SCAN": {"cell_angstrom": [10.5, 10.5, 29.0], "elements": "O O O O O Si Si O Si Si Si Si O O O O O O Si O O O Si O Si Si O Si Si O O O O O O Si O O O O Si O O O O Si Si Si O O O Si Si Si O O O O O O O Si O O O Si O O Si Si O O Hf O O O Hf Hf O O O O Hf O O Hf O O Hf O Hf O O O Hf O O O O O Hf Hf O O O O O O O Hf O O O O O O O Hf Hf Hf Hf O O O O O Hf O O Hf Hf O O Hf Hf O O Hf Hf O Hf Hf O O O Zr O Rb Zr O O O O O O Zr Rb O Rb Rb Zr O", "tags": "000111011101001011000011101100111010001100010100101011000010011110001111122112112121112111222211122221122222211211121122211122222212112112111221111111111111111111", "positions_angstrom": [[0.65, 7.372, 8.47], [7.923, 1.244, 8.699], [8.606, 9.774, 5.686], [0.964, 1.2, 11.306], [4.955, 9.394, 11.775], [7.723, 6.91, 9.854], [7.054, 9.508, 6.128], [6.653, 7.744, 10.704], [7.88, 2.838, 9.019], [8.385, 7.1, 16.875], [3.577, 5.791, 7.061], [4.476, 0.162, 10.843], [9.646, 9.429, 7.993], [1.666, 3.479, 5.134], [9.042, 7.822, 9.995], [0.365, 2.667, 7.232], [10.533, 5.038, 11.134], [4.235, 7.078, 10.287], [6.63, 6.561, 6.864], [2.725, 1.775, 6.755], [2.504, 6.864, 6.462], [7.392, 6.573, 8.308], [1.478, 1.86, 12.807], [4.331, 4.344, 10.375], [7.268, 3.544, 13.249], [6.426, 0.661, 8.436], [5.6, 0.169, 9.693], [9.072, 4.442, 11.09], [10.016, 9.482, 6.425], [9.395, 3.806, 5.361], [9.01, 3.137, 10.112], [7.972, 5.479, 10.528], [4.462, 1.756, 11.164], [0.58, 0.2, 6.242], [6.37, 3.004, 9.609], [1.262, 1.297, 7.245], [8.175, 3.65, 7.674], [7.003, 2.709, 5.435], [8.655, 3.979, 12.543], [5.121, 7.012, 12.832], [0.353, 3.848, 6.085], [1.536, 0.612, 8.674], [5.041, 6.431, 7.152], [6.097, 3.4, 12.15], [3.737, 4.37, 6.315], [5.207, 7.77, 11.433], [5.783, 1.675, 5.744], [3.136, 2.977, 5.75], [6.749, 4.739, 14.187], [4.432, 2.27, 5.017], [3.003, 10.163, 10.468], [7.929, 3.869, 6.088], [3.426, 5.659, 10.08], [1.503, 0.17, 10.214], [6.676, 9.743, 7.701], [6.801, 7.912, 5.959], [5.627, 1.62, 7.378], [6.175, 0.134, 5.302], [4.847, 8.514, 15.371], [0.434, 5.36, 6.702], [0.163, 8.031, 6.009], [10.234, 8.49, 9.174], [0.523, 9.361, 10.29], [8.433, 8.455, 17.719], [0.114, 1.876, 13.716], [0.928, 6.899, 6.915], [2.892, 5.455, 8.492], [7.207, 5.324, 5.977], [5.278, 3.134, 10.822], [1.274, 4.934, 12.198], [1.791, 3.42, 12.38], [2.355, 5.759, 11.279], [7.089, 2.011, 18.569], [1.273, -0.541, 21.835], [10.017, 7.564, 23.845], [4.131, 6.849, 17.886], [4.435, 2.974, 19.906], [3.02, 0.876, 22.318], [4.04, -0.555, 17.546], [-0.05, 2.361, 16.752], [6.521, -0.494, 23.789], [5.054, 1.78, 18.402], [10.018, 6.124, 22.321], [8.434, 0.538, 18.348], [3.251, 6.563, 15.487], [8.136, 9.533, 19.633], [4.768, 7.239, 22.031], [2.981, 6.13, 20.268], [1.34, 5.075, 19.537], [3.335, 8.842, 19.918], [4.769, 8.712, 23.42], [8.28, 4.711, 21.835], [3.019, -0.493, 23.791], [8.266, 7.237, 22.033], [9.319, 1.873, 15.251], [6.568, 0.694, 20.171], [3.427, 4.118, 18.725], [6.515, 7.565, 23.848], [4.769, 1.99, 22.028], [6.521, 4.755, 23.79], [4.77, 3.462, 23.418], [-0.182, 1.876, 18.691], [8.143, 5.694, 17.76], [10.022, 4.756, 23.795], [3.02, 4.757, 23.793], [3.02, 7.567, 23.845], [8.28, -0.541, 21.835], [1.272, 4.709, 21.836], [10.022, -0.495, 23.793], [8.079, 4.949, 19.747], [9.876, 8.577, 19.92], [8.27, 1.988, 22.033], [9.967, 5.685, 20.113], [10.183, 0.616, 20.282], [8.738, 3.167, 19.053], [1.269, 7.237, 22.034], [7.209, 6.826, 15.775], [3.168, 8.358, 16.764], [3.018, 6.127, 22.32], [6.517, 6.126, 22.321], [1.27, 8.712, 23.42], [1.33, 5.504, 17.553], [9.256, 4.243, 15.382], [1.066, 3.173, 19.409], [4.774, -0.537, 21.834], [10.021, 2.315, 23.842], [8.27, 8.711, 23.42], [6.518, 2.316, 23.844], [1.272, 1.988, 22.031], [1.272, 3.461, 23.42], [4.656, -0.168, 19.4], [3.022, 2.315, 23.844], [6.478, 6.183, 20.199], [3.36, 5.044, 16.904], [6.519, 0.878, 22.319], [0.739, 0.098, 18.053], [6.098, 8.778, 19.465], [8.273, 3.461, 23.419], [4.677, 7.249, 19.737], [6.362, 3.59, 19.706], [1.107, 9.426, 19.72], [10.021, 0.874, 22.318], [4.771, 4.712, 21.834], [3.305, 1.192, 20.214], [9.867, 7.071, 16.137], [0.523, 5.164, 15.582], [5.277, 4.888, 16.265], [2.49, 1.438, 16.211], [5.252, 6.736, 14.876], [7.369, 2.586, 16.624], [0.912, 5.662, 13.586], [2.178, 4.064, 15.618], [9.447, -0.069, 15.534], [1.666, 9.092, 15.593], [2.674, 1.01, 13.368], [0.039, 9.149, 16.688], [5.335, 0.59, 14.739], [7.607, 2.135, 13.951], [2.199, 8.432, 13.063], [8.766, 0.351, 11.9], [7.306, 4.522, 16.125], [1.486, 8.242, 18.049]]}, "run_times": ["melt and quench of 2 cells with the learned potential PET-MAD, 64 runs (162 atoms): 2,123 to 4,220 s each on 4 vCPUs (AMD EPYC, Intel Xeon).", "r²SCAN relaxation, 127 runs (162 atoms): 100 to 1,238 s each on 16 vCPUs (AMD EPYC, Intel Xeon).", "HSE06 single point, 4 runs (162 atoms): 411 to 592 s each on 16 vCPUs (AMD EPYC)."]}